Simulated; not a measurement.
{"material": "amorphous La₀.₇Sr₀.₃O₁.₃₅ on GaN", "family": "amorphous insulators on GaN and silicon carbide", "design": {"channel": "GaN", "host": "La", "guest": "Sr", "share": 0.3, "nitrogen": 0}, "what": "one cell of amorphous La₀.₇Sr₀.₃O₁.₃₅", "formula": "La28Sr12O54", "method": "Quenched from the melt with the learned potential PET-MAD, which also gave the vibrations, and relaxed with its cell in r²SCAN (our DFT code). The gap with vibrations is from one snapshot, so its difference from the gap at rest is noisy. A gap is at Γ. It passes over one filled level for every 20 anions, and up to as many empty ones that are spread over fewer than ten atoms. The optical permittivity is from r²SCAN in VASP.", "check_against_measurements": {"summary": "Barriers for holes were compared with 18 photoemission values from three groups, mostly of simple oxides on GaN. A change of insulator within one group's values was 0.63 eV off, against 1.03 eV for predicting no change, but among the metal oxides alone it was hardly better than predicting no change. Barriers for electrons failed the same check (1.6 eV off, no better than no change), and oxynitrides, the interface's own dipole and the other properties are unchecked.", "properties": {"barrier for holes": {"bar": "missed, with an error in a change of 0.63 eV, where 0.5 was allowed and predicting no change gives 1.03", "least_change_taken_as_resolved": "0.65 eV"}}, "failed": {"barrier for electrons": "an error in a change of 1.63 eV, against a bar of 0.50 and 1.60 for predicting no change"}}, "known_limit": "Against 12 measured cases on GaN and SiC, ten of this method's conduction edges were within about 0.8 eV, as often high as low. MgO's was about 3 eV too low, and that of an oxide of Al and Ti 1.5 eV too high. So a change in the barrier for electrons between insulators was no better than predicting none.", "caveats": ["By our own rule, a cell is partly crystallised if its cations' strongest Bragg peak is over half a perfect crystal's. Glassy ones have 0.15 to 0.4 of it, and some lie between.", "The hybrid's gaps of these glasses can miss those of real films by about 2 eV either way. Silica's is 9.9 eV against a measured 8.9 (Afanas'ev and Stesmans, 2000), and MgO's barriers on GaN are 2.3 eV for holes and 0.1 for electrons, against a measured 1.2 and 2.8 (Supardan and colleagues, 2019)."], "quench_ps": 13.8, "partly_crystallised": false, "density_g_cm3": 5.324, "optical_permittivity_zz": 3.615, "gap_ev": {"r2scan": 3.325, "hse06": 4.269, "dielectric_dependent_pbe0": 5.224, "dielectric_dependent_pbe0_with_vibrations": 5.056}, "cations": {"La": {"anions_around": 5.571, "median_bond_angstrom": 2.412}, "Sr": {"anions_around": 5.25, "median_bond_angstrom": 2.508}}, "largest_force_left_ev_angstrom": 0.061, "structure_from_learned_potential": {"lattice_angstrom": [[12.172, 0.0, 0.0], [0.0, 12.172, 0.0], [0.0, 0.0, 12.172]], "sites_fractional": [["O", 0.8247, 0.4385, 0.4854], ["La", 0.6857, 0.2968, 0.0606], ["Sr", 0.1784, 0.3499, 0.7381], ["O", 0.5997, 0.9738, 0.6731], ["La", 0.4668, 0.7848, 0.4336], ["La", 0.0609, 0.8368, 0.1403], ["O", 0.5547, 0.432, 0.0062], ["O", 0.9984, 0.6781, 0.5915], ["O", 0.0054, 0.0306, 0.1682], ["O", 0.9023, 0.8078, 0.0266], ["La", 0.9515, 0.0591, 0.3474], ["O", 0.8063, 0.9399, 0.3791], ["Sr", 0.9933, 0.8017, 0.8256], ["O", 0.8327, 0.851, 0.688], ["Sr", 0.3358, 0.8824, 0.6788], ["La", 0.1472, 0.3111, 0.3537], ["La", 0.6385, 0.7835, 0.6865], ["O", 0.8476, 0.1985, 0.0349], ["La", 0.1091, 0.0198, 0.5778], ["O", 0.5319, 0.1833, 0.9917], ["Sr", 0.6447, 0.0125, 0.4765], ["La", 0.867, 0.0083, 0.0198], ["O", 0.5624, 0.699, 0.85], ["O", 0.9267, 0.0736, 0.5606], ["O", 0.1324, 0.8793, 0.975], ["Sr", 0.8856, 0.5857, 0.0379], ["O", 0.1404, 0.8973, 0.7111], ["O", 0.1539, 0.4925, 0.3917], ["Sr", 0.1626, 0.0413, 0.8639], ["O", 0.8948, 0.6189, 0.8455], ["La", 0.7141, 0.8074, 0.2788], ["O", 0.7158, 0.5941, 0.6629], ["O", 0.3358, 0.384, 0.6106], ["O", 0.3671, 0.0901, 0.2091], ["O", 0.331, 0.9815, 0.5042], ["O", 0.9493, 0.0659, 0.8475], ["O", 0.3388, 0.2813, 0.3938], ["O", 0.5728, 0.4211, 0.4576], ["Sr", 0.4104, 0.5812, 0.7537], ["La", 0.2613, 0.9928, 0.3227], ["La", 0.2489, 0.6295, 0.2343], ["La", 0.3816, 0.4713, 0.4462], ["O", 0.7927, 0.2373, 0.7162], ["O", 0.396, 0.4731, 0.2456], ["O", 0.0566, 0.8962, 0.4295], ["Sr", 0.9552, 0.5266, 0.313], ["O", 0.7169, 0.9791, 0.8877], ["La", 0.9154, 0.2806, 0.8602], ["La", 0.8971, 0.2687, 0.5528], ["O", 0.717, 0.9368, 0.1335], ["O", 0.4528, 0.7297, 0.6222], ["O", 0.83, 0.6775, 0.3735], ["O", 0.5514, 0.9219, 0.3213], ["O", 0.9468, 0.2628, 0.3368], ["O", 0.794, 0.4093, 0.9379], ["La", 0.8028, 0.0379, 0.7227], ["La", 0.9051, 0.547, 0.6759], ["O", 0.2571, 0.8337, 0.211], ["O", 0.5942, 0.2178, 0.2285], ["O", 0.353, 0.9712, 0.8475], ["La", 0.4487, 0.3269, 0.8779], ["O", 0.7112, 0.4383, 0.2059], ["O", 0.0183, 0.4606, 0.1231], ["O", 0.5105, 0.9097, 0.0178], ["Sr", 0.3235, 0.8281, 0.0078], ["La", 0.5233, 0.0422, 0.8502], ["Sr", 0.0118, 0.2539, 0.1264], ["O", 0.5468, 0.4439, 0.7715], ["Sr", 0.6247, 0.3202, 0.6373], ["O", 0.6623, 0.7887, 0.4969], ["O", 0.0685, 0.6823, 0.2594], ["O", 0.3274, 0.6626, 0.4156], ["La", 0.6756, 0.54, 0.8676], ["O", 0.7136, 0.197, 0.4955], ["La", 0.36, 0.1929, 0.578], ["O", 0.1375, 0.1218, 0.4025], ["La", 0.1841, 0.4456, 0.0263], ["O", 0.0951, 0.2987, 0.9277], ["O", 0.2106, 0.3087, 0.1726], ["O", 0.2996, 0.4419, 0.8666], ["O", 0.2597, 0.6285, 0.0501], ["La", 0.6694, 0.8151, 0.9817], ["La", 0.5461, 0.0314, 0.1596], ["La", 0.8873, 0.8149, 0.5087], ["La", 0.3996, 0.277, 0.2116], ["O", 0.2086, 0.1608, 0.6776], ["La", 0.69, 0.5826, 0.4696], ["O", 0.9897, 0.3702, 0.6897], ["O", 0.5745, 0.6649, 0.3219], ["O", 0.6921, 0.6481, 0.0656], ["Sr", 0.1356, 0.7003, 0.4591], ["La", 0.5634, 0.5494, 0.1648], ["O", 0.4825, 0.2029, 0.7261], ["La", 0.7043, 0.3161, 0.3524]]}, "structure_after_r2scan": {"lattice_angstrom": [[12.133, -0.034, 0.265], [-0.034, 12.125, 0.141], [0.265, 0.141, 12.314]], "sites_fractional": [["O", 0.8004, 0.4217, 0.4515], ["La", 0.6791, 0.2888, 0.074], ["Sr", 0.184, 0.3323, 0.7122], ["O", 0.5958, 0.9779, 0.6892], ["La", 0.4638, 0.7711, 0.4466], ["La", 0.0501, 0.8437, 0.1324], ["O", 0.5556, 0.4303, 0.0137], ["O", 0.0033, 0.6871, 0.5996], ["O", 0.9957, 0.039, 0.1705], ["O", 0.8911, 0.8162, 0.9985], ["La", 0.9488, 0.0578, 0.351], ["O", 0.8049, 0.9402, 0.3875], ["Sr", 0.0121, 0.8152, 0.8281], ["O", 0.8271, 0.8535, 0.7033], ["Sr", 0.345, 0.9069, 0.6835], ["La", 0.1493, 0.3178, 0.3731], ["La", 0.6339, 0.7858, 0.6952], ["O", 0.8514, 0.2147, 0.0282], ["La", 0.099, 0.024, 0.585], ["O", 0.5064, 0.1929, 0.0162], ["Sr", 0.6337, 0.0056, 0.4831], ["La", 0.867, 0.0211, 0.0193], ["O", 0.5679, 0.7054, 0.8612], ["O", 0.9177, 0.0779, 0.5621], ["O", 0.1304, 0.8927, 0.9751], ["Sr", 0.9008, 0.6031, 0.0301], ["O", 0.1489, 0.9067, 0.7116], ["O", 0.1227, 0.5094, 0.3547], ["Sr", 0.1662, 0.059, 0.861], ["O", 0.0305, 0.6119, 0.8637], ["La", 0.7216, 0.799, 0.2929], ["O", 0.7427, 0.6013, 0.6811], ["O", 0.2677, 0.3488, 0.5276], ["O", 0.3679, 0.0714, 0.2201], ["O", 0.3665, 0.9641, 0.4905], ["O", 0.9487, 0.0693, 0.843], ["O", 0.4361, 0.2751, 0.3803], ["O", 0.5569, 0.441, 0.5022], ["Sr", 0.3989, 0.613, 0.7948], ["La", 0.2611, 0.9681, 0.3314], ["La", 0.2312, 0.6139, 0.2119], ["La", 0.388, 0.4733, 0.4321], ["O", 0.783, 0.2422, 0.7267], ["O", 0.3918, 0.4719, 0.2434], ["O", 0.0633, 0.9047, 0.4237], ["Sr", 0.9359, 0.5081, 0.2895], ["O", 0.711, 0.0067, 0.9062], ["La", 0.9199, 0.2834, 0.8544], ["La", 0.8753, 0.2759, 0.5476], ["O", 0.7233, 0.9213, 0.1408], ["O", 0.4467, 0.7385, 0.6387], ["O", 0.8485, 0.6775, 0.3867], ["O", 0.5557, 0.9011, 0.3276], ["O", 0.9714, 0.2525, 0.3647], ["O", 0.8358, 0.4615, 0.8822], ["La", 0.7937, 0.0437, 0.73], ["La", 0.9308, 0.5527, 0.7149], ["O", 0.2312, 0.8161, 0.2062], ["O", 0.6191, 0.1902, 0.225], ["O", 0.352, 0.9727, 0.8617], ["La", 0.4255, 0.3397, 0.8957], ["O", 0.6867, 0.4208, 0.2109], ["O", 0.0122, 0.4439, 0.0951], ["O", 0.5122, 0.9061, 0.0271], ["Sr", 0.3225, 0.8376, 0.0125], ["La", 0.5162, 0.0544, 0.8699], ["Sr", 0.0425, 0.2508, 0.108], ["O", 0.527, 0.4565, 0.7842], ["Sr", 0.6074, 0.3181, 0.6624], ["O", 0.6663, 0.7861, 0.5083], ["O", 0.0394, 0.6616, 0.1782], ["O", 0.3155, 0.6621, 0.4025], ["La", 0.6633, 0.5379, 0.8764], ["O", 0.69, 0.1959, 0.5086], ["La", 0.3532, 0.1724, 0.5315], ["O", 0.1949, 0.1253, 0.4297], ["La", 0.1461, 0.4978, 0.9607], ["O", 0.1069, 0.2795, 0.908], ["O", 0.2132, 0.2867, 0.1998], ["O", 0.2822, 0.4531, 0.8286], ["O", 0.2808, 0.6242, 0.0252], ["La", 0.6796, 0.82, 0.9841], ["La", 0.5506, 0.0156, 0.1716], ["La", 0.8837, 0.814, 0.525], ["La", 0.3955, 0.2619, 0.1963], ["O", 0.2226, 0.1393, 0.6705], ["La", 0.7002, 0.5772, 0.491], ["O", 0.9915, 0.3721, 0.6746], ["O", 0.5831, 0.6466, 0.3389], ["O", 0.6997, 0.6423, 0.0597], ["Sr", 0.1207, 0.6905, 0.4446], ["La", 0.5627, 0.5524, 0.1683], ["O", 0.4655, 0.2183, 0.7634], ["La", 0.6416, 0.3117, 0.3712]]}, "run_times": ["r²SCAN and HSE06 on the channel's crystal in our DFT code (4 atoms): 11 s on 16 vCPUs (Intel Xeon).", "melt, quench and vibrations of the glass with PET-MAD, 6 runs (94 atoms): 1,243 to 1,308 s each on 4 vCPUs (AMD EPYC).", "r²SCAN relaxation of the glass in our DFT code, 6 runs (94 atoms): 327 to 1,416 s each on 16 vCPUs (Intel Xeon).", "levels of the glass in our DFT code, once with HSE06 and twice with dielectric-dependent PBE0, 6 runs (94 atoms): 475 to 871 s each on 16 vCPUs (Intel Xeon).", "melt and quench of the insulator on the channel with PET-MAD, 10 runs (271 atoms): 1,088 to 3,367 s each on 16 vCPUs (AMD EPYC).", "r²SCAN relaxation of the stack in our DFT code, 10 runs (361 atoms): 724 to 1,873 s each on 16 vCPUs (Intel Xeon)."]}